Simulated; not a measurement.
{"formula": "Cs3TiS3", "space_group": "P2_1/c", "property": "orbital make-up of the electronic states", "method": {"name": "r²SCAN+rVV10, with Löwdin's projections of the states", "program": "our DFT code", "known_error": "In our tests on 61 crystals, our DFT code and VASP agreed within 0.05 eV on a centre and 1 point on a share nine times in ten, but another choice of orbitals often changes a share by 10 to 60% of itself, and typically moves a centre by 0.1 eV, or by 0.3 for an early metal's d and 0.7 for a metal's p."}, "notes": ["Our DFT code projects the states on free atoms' orbitals, made orthogonal by Löwdin's method, and our own script averages over energy, so counts and shares are approximate.", "A shell's centre is the mean energy of the middle 80% of its filled states, over all its element's atoms, and its marks are the means around their 10% and 90% points. Its count includes its share of the bonds, so a formally empty shell has one too.", "Energies are from the valence-band top, and states are counted down to −17 eV. A shell may have gaps between its marks, so its centre is a mean and needn't be a level. Weight in a distant band can pull a mark far out, and the centre too.", "The shares of the highest filled and the lowest empty state are means over any states that are degenerate with them. Those within 0.3 eV can differ, since a flatter band nearby can outweigh that state.", "The rest of the states lies in shells that aren't named, such as most elements' outer s, or in no orbital, as between the atoms. Most metals' empty p shells aren't projected on, so their neighbours' counts and shares take in part of that weight.", "The empty d shell of Cs isn't projected on, so the other atoms' shares take in part of that weight.", "These states are calculated without spin–orbit coupling, which would split Cs 5p."], "caution": "The crystal's structure or ground state is in some doubt; see the notes after the results.", "structure": {"cell": {"a": 8.199, "b": 13.514, "c": 10.59, "beta": 125.95}, "sites": [["Cs", "4e", 0.0973, 0.1414, 0.4954], ["Cs", "4e", 0.137, 0.078, 0.885], ["Cs", "4e", 0.369, 0.685, 0.5691], ["Ti", "4e", 0.4402, 0.0533, 0.3562], ["S", "4e", 0.1539, 0.1503, 0.2076], ["S", "4e", 0.3648, 0.6092, 0.8847], ["S", "4e", 0.386, 0.5515, 0.2533]], "relaxed_in": "r²SCAN+rVV10", "starting_structure": "a calculated one from the Alexandria database"}, "values": {"filled_shells": {"Cs 5p": {"electrons_per_atom": 6.0, "centre_eV": -10.22, "lower_mark_eV": -10.7, "upper_mark_eV": -9.9}, "Ti 3d": {"electrons_per_atom": 2.8, "centre_eV": -2.73, "lower_mark_eV": null, "upper_mark_eV": 0.0}, "S 3p": {"electrons_per_atom": 5.1, "centre_eV": -3.43, "lower_mark_eV": -4.3, "upper_mark_eV": -2.6}}, "shares_within_0.3_eV_of_the_valence_band_top_percent": {"Ti 3d": 82, "S 3p": 6, "the rest": 12}, "shares_within_0.3_eV_of_the_conduction_band_bottom_percent": {"Ti 3d": 66, "S 3p": 12, "the rest": 22}, "shares_of_the_highest_filled_state_percent": {"Ti 3d": 83, "S 3p": 6, "the rest": 11}, "shares_of_the_lowest_empty_state_percent": {"Ti 3d": 65, "S 3p": 10, "the rest": 25}}, "ground_state": {"method": "r²SCAN+rVV10", "program": "our DFT code", "energy_above_hull_meV_per_atom": 0, "magnetic_order": "none"}, "notes_on_the_results": {"notes": ["Part of Ti 3d lies far down, among the s bands, which pull its lower mark down to −6.8 eV, so that isn't given as a value.", "The highest energy at which Cs 5p holds most of the states is −9.82 eV, and the next band begins 5.05 eV above that.", "The remaining notes are on the crystal's structure and ground state.", "At its size, the gap in r²SCAN+rVV10 is typically 20 to 40% too narrow, by our tests, and can be under half the real one."]}, "run_times": {"this_property": ["Our DFT code, r²SCAN+rVV10 single point with density of states (28 atoms, 48 k-points, 196-point k-mesh for the density of states): 3.0 min on 16 vCPUs (Intel Xeon)."]}}